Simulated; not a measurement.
{"formula": "Na5Pu3O12", "space_group": "P-62m", "property": "band gap", "method": {"name": "HSE06, without phonons or spin–orbit coupling", "program": "dft"}, "notes": ["HSE06 exaggerates a metal's splitting of the spins, and can make a half-metal of one that really has no such gap, or no moments.", "The calculation keeps the crystal's symmetry, so it could miss a gap that needs orbitals or charges to order, or atoms to pair.", "The remaining notes are on the crystal's structure and ground state.", "A partly filled 5f shell has several states in r²SCAN, and a calculation can end in one that is up to 0.1 eV per atom above the lowest, with another gap and another ranking of the magnetic orders.", "r²SCAN can give a metal moments that are too large, or that the real one lacks, and can choose the wrong order."], "caution": "Some of these results are doubtful; see the notes after them.", "values": {"band_gap_eV": 0.0, "gap_of_one_spin_eV": 3.64}, "structure": {"cell": {"a": 9.583, "c": 3.429}, "sites": [["Na", "2c", "1/3", "2/3", 0], ["Na", "3f", 0.2869, 0, 0], ["Pu", "3g", 0.6637, 0, 0.5], ["O", "3f", 0.5287, 0, 0], ["O", "3f", 0.7992, 0, 0], ["O", "6k", 0.2191, 0.4435, 0.5]], "relaxed_in": "r²SCAN", "starting_structure": "a calculated one from the Alexandria database"}, "ground_state": {"method": "r²SCAN", "program": "dft", "energy_above_hull_meV_per_atom": 26, "band_gap_eV": 0.0, "band_gap_with_spin_orbit_eV": 0.0, "magnetic_order": "ferromagnetic", "kind_of_order_is_decided_in_this_method": false}, "notes_on_the_results": {"notes": ["It is a half-metal in HSE06: the minority spin has a gap of 3.64 eV, with the Fermi level about 2.0 eV above the gap's lower edge.", "HSE06's state is the lower of two that were found with the d or f orbitals filled differently, by 29 meV per atom.", "In r²SCAN it is a half-metal too.", "The remaining notes are on the crystal's structure and ground state.", "The ground state's moments on plutonium are the spins alone, without the orbital moments that spin–orbit coupling brings. The real moments on plutonium, and their order, may be quite different, or they may vanish.", "The magnetic order is undecided, since the lowest states are too close to rank with confidence.", "r²SCAN puts the filled 5f levels of plutonium too high and the empty ones too low, which can close a gap, and then makes its magnetic order unreliable. Such salts are usually insulators, so the real crystal may well have a gap."], "on_the_method": {"known_error": "In our tests HSE06 and r²SCAN disagreed on which magnets are half-metals, as on Co₂MnSi and Co₂FeSi, and we have no test of one spin's gap against measurement."}}, "run_times": {"this_property": ["HSE06 single point with band energies (20 atoms, 72 k-points, bands at 6 k-points, spin-polarised): 4.7 min on 16 vCPUs (Intel Xeon).", "HSE06 single point with band energies, 3 runs (20 atoms, 72 k-points, bands at 6 k-points, spin-polarised): 3.5 to 5.6 min each on 32 vCPUs (Intel Xeon), summing to 13 min.", "PBEsol+U single point, 3 runs (20 atoms, 20 k-points, spin-polarised): 21 to 26 s each on 4 vCPUs, summing to 68 s.", "PBEsol+U search for the lowest filling of the orbitals (20 atoms, 20 k-points, spin-polarised, light settings): 1.8 min on 4 vCPUs (AMD EPYC).", "Together these used 8.3 vCPU-hours."]}}